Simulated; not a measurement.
{"formula": "InB5O8(OH)2", "space_group": "C2", "property": "surface energy and band edges", "of": {"face": "(1 1 0)", "terminations": ["half a plane of O, with B at 0.49 Å beneath it as cut", "half a plane of O, with In at 0.34 Å beneath it as cut"]}, "method": {"name": "r²SCAN on a slab", "program": "dft"}, "notes": ["The cut leaves half of one plane on each side, and a face that ends in a whole plane can have very different values.", "The cut breaks 7.8 B–O (1.45 to 1.49 Å) and 5.2 In–O (2.15 to 2.21 Å) bonds per nm², for the two new faces together.", "The slab's two sides differ, so its energy and stress are their means, and any pair of numbers is in the order of the terminations.", "The slab is bare and stoichiometric. A learned potential (PET-OMat) chose its cut.", "The remaining notes are on the crystal's structure and ground state.", "The gap in r²SCAN is typically 20 to 30% too narrow, by our tests."], "caution": "Some of these results are doubtful; see the notes after them.", "structure": {"cell": {"a": 4.377, "b": 7.856, "c": 8.594, "beta": 104}, "sites": [["In", "2a", 0, 0.0009, 0], ["H", "4c", 0.2197, 0.4819, 0.4248], ["B", "2b", 0, 0.7451, 0.5], ["B", "4c", 0.0966, 0.6725, 0.2246], ["B", "4c", 0.1129, 0.343, 0.22], ["O", "4c", 0.1403, 0.646, 0.3953], ["O", "4c", 0.1831, 0.5116, 0.1558], ["O", "4c", 0.2289, 0.3207, 0.819], ["O", "4c", 0.2395, 0.7075, 0.8501], ["O", "4c", 0.2466, 0.8525, 0.6037]], "relaxed_in": "r²SCAN", "starting_structure": "a calculated one from the Materials Cloud three-dimensional crystals database, as copied in the data set Massive Atomic Diversity", "slab": {"atoms": 90, "thickness_A": 18.7, "surface_cell": {"a": 4.5, "b": 8.59, "gamma": 83.2}}}, "values": {"mean_surface_energy_J_per_m2": null, "ionisation_energy_eV": null, "electron_affinity_eV": null}, "ground_state": {"method": "r²SCAN", "program": "dft", "energy_above_hull_meV_per_atom": 0, "magnetic_order": "none"}, "notes_on_the_results": {"notes": ["As cut, the slab has an electric field inside, from a polar cut or from charge that passes between its sides, and it wasn't relaxed. Another termination of this face needn't have one. Such a field tilts a slab's levels, and makes its energy depend on its thickness. So its figures are unreliable, and none is given as a value."], "on_the_method": {"known_error": "None applies, since it gives no value."}}, "run_times": {"this_property": ["The learned potential PET-OMat, first guess at the structure, which DFT may not use (18 atoms): 14 s on 4 vCPUs (AMD EPYC).", "The learned potential PET-OMat, screening and relaxations of candidate slabs, 7 runs: from 3.3 min (at most 128 atoms, 1 face) to 19 min (at most 128 atoms, 12 faces) on 16 vCPUs (AMD EPYC), summing to 55 min.", "r²SCAN single point, 24 runs: from 11 s (36 atoms, 63 k-points) to 5.0 min (144 atoms, 52 k-points, cell with vacuum) on 16 vCPUs, summing to 37 min.", "r²SCAN single point, 6 runs (18 atoms): from 10 s to 17 s (both of those: 105 k-points) on 4 vCPUs (AMD EPYC), summing to 85 s.", "r²SCAN single point with band energies, 2 runs (18 atoms, bands at 1 k-point): 7 s (45 k-points) and 8 s (54 k-points) on 4 vCPUs (AMD EPYC).", "HSE06 single point with band energies (18 atoms, 45 k-points, bands at 4 k-points): 17 s on 16 vCPUs (AMD EPYC).", "Together these used 25 vCPU-hours.", "These runs were for 9 cuts of its faces together."]}}